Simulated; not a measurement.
{"formula": "Zn2SiS4", "space_group": "I-42m", "property": "lattice thermal conductivity", "of": {"temperature_K": 600}, "method": {"name": "the phonons' Boltzmann equation with three-phonon, four-phonon and isotope scattering, and wave-like tunnelling between branches, on forces from r²SCAN", "program": "The DFT code, phono3py 4.13 and FourPhonon 1.3, with our own scripts for the force constants", "known_error": "In our test of r²SCAN near 300 K on 44 crystals that are bonded in three dimensions, it lay typically 13% above single crystals' measured values and 50% above polycrystals', and one in ten was off by a factor of 2."}, "notes": ["The crystal is taken as perfectly ordered, and any mixing of its elements on one kind of site, as in a solid solution, would usually lower the conductivity, and greatly if their masses differ widely.", "The conductivity is a mean over directions, for the perfect lattice as it is at 0 K, whether or not that survives to this temperature.", "The force constants were fitted to the forces in 148 randomly displaced supercells, with Born charges found by perturbation theory with r²SCAN.", "The strongest bonds set the cubic forces' share, which says little of a loosely held atom.", "The carriers' medians are weighted by the heat that each mode carries, and that of the free path needn't be the product of the other two. These medians follow whichever modes still carry the heat, so more scattering can raise them.", "Branches are counted from the lowest at each wavevector.", "The phonons' mesh has 1,694 wavevectors, and a listed mode's share of the heat is that of all its equivalent wavevectors together. The modes nearest Γ also stand for the longer waves that the mesh misses, so their shares, and those of the lowest frequencies, depend on the mesh. The four-phonon rates are sampled at random, so the lifetime and share of a mode that is scattered mostly that way can be far off.", "Tunnelling between branches is in the conductivity, and is left out of the shares of the heat and of the medians.", "Wavevectors q are in the reciprocal axes of the conventional cell.", "The remaining notes are on the crystal's structure and ground state.", "The gap in r²SCAN is typically 20 to 30% too narrow, by our tests."], "values": {"conductivity_W_per_m_K": 5.9, "conductivity_by_axis_W_per_m_K": {"a": 5.3, "b": 5.3, "c": 7.3}, "isotopically_pure_conductivity_W_per_m_K": 6.0, "conductivity_in_100_nm_grains_W_per_m_K": 3.2, "conductivity_by_axis_within_one_100_nm_grain_W_per_m_K": {"a": 2.8, "b": 2.8, "c": 4.0}, "frequency_below_which_heat_is_carried_in_100_nm_grains_cm-1": {"50%": 60, "90%": 85}, "percent_of_heat_by_the_lowest_three_branches_in_100_nm_grains": 93, "lattice_thermal_diffusivity_mm2_per_s": 3.1, "isochoric_heat_capacity_MJ_per_m3_K": 1.92, "heat_carriers": {"median_free_path_nm": 78, "median_speed_km_per_s": 2.9, "median_lifetime_ps": 21, "percent_of_heat_capacity_that_carries_half_the_heat": 0.58}, "frequency_below_which_heat_is_carried_cm-1": {"50%": 48, "90%": 79}, "percent_of_heat_by_frequency_cm-1": {"0 to 20": 12, "20 to 30": 16, "30 to 40": 12, "40 to 50": 12, "50 to 60": 15, "60 to 70": 16, "70 to 80": 8, "80 to 90": 5, "over 90": 5}, "percent_of_heat_by_branch": {"1": 37, "2": 29, "3": 29, "4": 1, "5": 1, "6": 1, "7 to 21": 2}, "modes_that_carry_the_most_heat": [{"branch": 3, "at": "q = (1/11, 0, 1/7)", "equivalent_wavevectors": 8, "frequency_cm-1": 41, "speed_km_per_s": 5.3, "lifetime_ps": 38, "percent_of_heat": 4.0}, {"branch": 3, "at": "q = (1/11, 0, 0)", "equivalent_wavevectors": 4, "frequency_cm-1": 27, "speed_km_per_s": 4.7, "lifetime_ps": 72, "percent_of_heat": 3.6}, {"branch": 1, "at": "q = (1/11, 0, 1/7)", "equivalent_wavevectors": 8, "frequency_cm-1": 17, "speed_km_per_s": 2.3, "lifetime_ps": 150, "percent_of_heat": 3.0}, {"branch": 1, "at": "q = (1/11, 0, 0)", "equivalent_wavevectors": 4, "frequency_cm-1": 16, "speed_km_per_s": 2.8, "lifetime_ps": 150, "percent_of_heat": 2.8}, {"branch": 3, "at": "q = (0, 0, 1/7)", "equivalent_wavevectors": 2, "frequency_cm-1": 24, "speed_km_per_s": 4.9, "lifetime_ps": 120, "percent_of_heat": 2.8}, {"branch": 2, "at": "q = (1/11, 0, 0)", "equivalent_wavevectors": 4, "frequency_cm-1": 19, "speed_km_per_s": 3.5, "lifetime_ps": 100, "percent_of_heat": 2.8}, {"branch": 2, "at": "q = (1/11, 0, 1/7)", "equivalent_wavevectors": 8, "frequency_cm-1": 26, "speed_km_per_s": 3.5, "lifetime_ps": 59, "percent_of_heat": 2.6}, {"branch": 3, "at": "q = (1/11, 1/11, 0)", "equivalent_wavevectors": 4, "frequency_cm-1": 38, "speed_km_per_s": 4.7, "lifetime_ps": 58, "percent_of_heat": 2.4}], "heat_capacity_weighted_anharmonic_linewidth_percent_of_frequency": 3.5, "cubic_forces_at_classical_thermal_displacements_percent_of_harmonic": 23, "four_phonon_percent_of_heat_carrying_phonons_scattering": 20, "tunnelling_percent_of_conductivity": 3}, "structure": {"cell": {"a": 5.47, "c": 9.676}, "sites": [["Zn", "4d", 0, 0.5, 0.25], ["Si", "2a", 0, 0, 0], ["S", "8i", 0.2352, 0.2352, 0.1146]], "relaxed_in": "r²SCAN", "starting_structure": "a calculated one, made by putting other elements into a structure from the Materials Project or the Crystallography Open Database and relaxing it with the learned potential PET-OMat"}, "ground_state": {"method": "r²SCAN", "program": "dft", "energy_above_hull_meV_per_atom": 5, "magnetic_order": "none"}, "notes_on_the_results": {"notes": ["The conductivity would be 25% higher without four-phonon scattering, and 1% lower in the relaxation-time approximation.", "Our own correction for the longest sound waves, which phono3py's mesh samples poorly, gives 13% of the conductivity.", "The grains' walls are taken to scatter every phonon. The conductivity in grains includes 0.15 W/(m K) of tunnelling, which was calculated again with the walls' scattering added to the modes' widths. The values by axis within one grain include tunnelling.", "By the fitted force constants, the lowest optical mode at Γ is 103 cm⁻¹, moving the atoms mostly along c, with 91% of its kinetic energy on Zn; and the lowest mode of the waves that double the cell, at q = (1/2, 0, 1/2), is 63 cm⁻¹, with 56% of its kinetic energy on Zn and 35% on S. A mode can be low because its atoms are heavy, so these shares needn't show which atom is held most loosely.", "A separate calculation of its harmonic spectrum, by frozen waves, found no imaginary mode at its own wavevectors."]}, "run_times": {"this_property": ["Drawing of randomly displaced supercells: 2 s on 4 vCPUs (Intel Xeon).", "r²SCAN single point, 152 runs: from 4 s (21 atoms, 12 k-points) to 47 s (28 atoms, 12 k-points) on 4 vCPUs, summing to 36 min.", "r²SCAN DFPT permittivity and Born charges with their ground state (7 atoms, 75 k-points, further k-points of its own for the field's response): 15 s on 4 vCPUs (Intel Xeon 6975P-C).", "phono3py and FourPhonon, phonon Boltzmann transport with three-phonon scattering and randomly sampled four-phonon processes, after a fit of force constants to given forces (7 atoms, 1,694 three-phonon q-points): 4.2 min on 16 vCPUs (AMD EPYC).", "Together these used 3.5 vCPU-hours."]}}